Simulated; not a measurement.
{"formula": "AgC12N2H8Cl", "space_group": "C2", "property": "piezoelectric response", "method": {"name": "r²SCAN+rVV10, from the Berry phases and stresses of strained cells, the Born charges and the vibrations at Γ, at 0 K, with the response to a field in r²SCAN", "program": "dft", "known_error": "In our tests of r²SCAN on three crystals like wurtzite, d₃₃ was 2 to 20% from the measured one, and a soft crystal's coefficients, or those whose electrons' and atoms' parts largely cancel, can be much further off."}, "notes": ["The H nuclei's zero-point motion is left out, and can change the response greatly where a hydrogen bond is short or a group of atoms turns easily.", "The coefficients are the independent ones of one domain, in Voigt's notation, with x along a and y in the plane of a and b. e is for a held strain, and d for a free crystal. Both change sign in the inverted crystal.", "The remaining notes are on the crystal's structure and ground state.", "r²SCAN+rVV10 puts Cu's and Ag's filled d levels too high, so such a compound's gap is typically 0.6 to 1.1 eV too narrow, and can close."], "caution": "Some of these results are doubtful; see the notes after them.", "structure": {"cell": {"a": 12.136, "b": 10.078, "c": 4.309, "beta": 108.64}, "sites": [["Ag", "2a", 0, 0.0021, 0], ["C", "4c", 0.0444, 0.4481, 0.9359], ["C", "4c", 0.0478, 0.6923, 0.9346], ["C", "4c", 0.093, 0.5696, 0.8697], ["C", "4c", 0.1775, 0.8098, 0.7527], ["C", "4c", 0.1861, 0.5736, 0.7424], ["C", "4c", 0.2284, 0.6941, 0.6807], ["N", "4c", 0.0918, 0.8095, 0.8802], ["H", "4c", 0.0784, 0.355, 0.8783], ["H", "4c", 0.2078, 0.9071, 0.7074], ["H", "4c", 0.1999, 0.1998, 0.4181], ["H", "4c", 0.2235, 0.4812, 0.6939], ["Cl", "2b", 0, 0.1342, 0.5]], "relaxed_in": "r²SCAN+rVV10", "starting_structure": "a measured one from the Crystallography Open Database"}, "values": {"largest_longitudinal_e_C_per_m2": 0.21, "largest_longitudinal_d_pC_per_N": 11.3, "largest_shear_d_pC_per_N": null, "size_of_hydrostatic_d_pC_per_N": 4.9, "largest_longitudinal_g_mV_m_per_N": 299, "largest_thickness_coupling_k2_percent": 3.7, "largest_shear_thickness_coupling_k2_percent": null, "largest_clamped_film_e31f_C_per_m2": 0.1, "largest_harvesting_figure_GPa": 0.28, "e_C_per_m2": {"e14": -0.02, "e16": -0.02, "e21": 0.01, "e22": 0.21, "e23": 0.14, "e25": -0.03, "e34": 0.09, "e36": -0.04}, "d_pC_per_N": null, "elastic_constants_GPa": {"C11": 37.0, "C12": 10.1, "C13": 12.3, "C22": 34.2, "C23": 16.2, "C33": 22.9, "C44": 4.7, "C55": 7.0, "C66": 6.9, "C15": -8.9, "C25": -2.8, "C35": -0.8, "C46": -2.6}}, "ground_state": {"method": "r²SCAN+rVV10", "program": "dft", "energy_above_hull_meV_per_atom": 221, "magnetic_order": "none"}, "notes_on_the_results": {"notes": ["Strain coefficients, for a free crystal, as calculated but too unsure to count: d₁₄ = −6.9, d₁₆ = −5.1, d₂₁ = −4.6, d₂₂ = 4.5, d₂₃ = 5.0, d₂₅ = −7.9, d₃₄ = 20.8 and d₃₆ = 2.3 pC/N.", "The longitudinal e is largest in size along (x, y, z) = (−0.09, 0.93, 0.36), at +0.21 C/m². Of that, +0.06 comes from the electrons with the atoms held, and +0.15 from the atoms' shifts.", "A plate's most nearly longitudinal thickness vibration has a coupling k² of up to 3.7%, with the plate's normal along (x, y, z) = (0.00, 0.81, 0.59). Along it, the static permittivity with the cell held is 4.0, and the stiffness against stretching is 29 GPa. A shear thickness vibration's k² is too unsure to count as a result, since a small error in the forces would change it by more than a quarter.", "In a film that its substrate holds in the plane, the transverse coefficient e₃₁,f, which is the charge on its faces for a stretch in the plane, is up to 0.10 C/m² in size, with the film's normal along (x, y, z) = (0.20, 0.37, 0.91). With that normal, e₃₁,f is −0.10 C/m² for a stretch along (x, y, z) = (0.40, 0.81, −0.42), against −0.04 for one across that. Of the −0.10, +0.07 comes from the electrons with the atoms held, and −0.17 from the atoms' shifts, to which the vibration at 199 cm⁻¹ (72% Cl and 20% Ag, by kinetic energy) gives −0.09. The harvesting figure e₃₁,f²/ε is up to 0.28 GPa, with the normal along (x, y, z) = (0.23, 0.35, 0.91), where the film's relative permittivity is 3.8.", "The strain coefficients d are too unsure to count one by one, since together they would change by more than a quarter with C₁₁, C₂₂, … C₆₆ each 1 GPa stiffer and the vibrations stiffer by their likely error. Most of that change comes from the elastic constants. So stiffened, the largest shear coefficient would be 15.0 pC/N. The largest longitudinal d is less sensitive, and is 11.3 pC/N in size, with the field along (x, y, z) = (−0.13, 0.63, 0.76). A plate's largest voltage coefficient g is less sensitive, and is 299 mV m/N in size, with the field along (x, y, z) = (−0.06, 0.62, 0.78). The hydrostatic coefficient, which is the polarisation that an equal pressure on all sides gives, is less sensitive, and is 4.9 pC/N in size. For a field along the polar axis, in whichever sense gives the larger result, the least of the three principal strain coefficients is −6.0 pC/N.", "Those oversensitive figures came out as follows: the shear k² 5.0% and the largest shear coefficient 21.0 pC/N.", "The lowest vibration at Γ, at 33 cm⁻¹, is too near zero to tell whether the crystal would distort.", "The remaining notes are on the crystal's structure and ground state.", "Its volume ends 6% smaller than in the measured structure from which it began. The calculation leaves out thermal and zero-point expansion."]}, "run_times": {"this_property": ["r²SCAN+rVV10 finite-difference Γ-point phonons with their ground state (24 atoms, 75 k-points): 4.4 min on 16 vCPUs (AMD EPYC).", "r²SCAN DFPT permittivity and Born charges with their ground state (24 atoms, 75 k-points, further k-points of its own for the field's response): 20 s on 16 vCPUs (AMD EPYC).", "r²SCAN+rVV10 single point with Berry-phase polarisation, 9 runs (24 atoms, 200 k-points): 13 to 19 s each on 16 vCPUs (AMD EPYC), summing to 2.4 min.", "Together these used 1.9 vCPU-hours."]}}